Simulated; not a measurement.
{"formula": "SrZn2Sn2", "space_group": "P2_1/m", "property": "electric field gradients and quadrupole couplings", "method": {"name": "r²SCAN", "program": "dft", "known_error": "In our tests on 74 crystals, 83 quadrupole couplings of various elements lay typically 10% from the measured ones, and within 25% four times in five, though small ones can be far off."}, "notes": ["The gradients are for atoms at rest. Vzz is the tensor's principal value of largest size. A coupling is the size of eQVzz/h, for the isotope's tabulated quadrupole moment Q (Stone, IAEA, INDC(NDS)-0833, 2021). A site's number counts its element's sites in the structure's order.", "Spin–orbit coupling is left out, which can move the gradients at and beside Sn. In our tests it moved some heavy elements' by next to nothing, and Bi's in Bi₂Se₃ by over half."], "caution": "Some of these results are doubtful; see the notes after them.", "values": {"sites": {"Sr": {"Vzz_1e21_V_per_m2": 1.69, "asymmetry": 0.08, "isotope": "87Sr", "quadrupole_coupling_size_MHz": 12.5, "highest_NQR_line_MHz": 2.08}, "Zn1": {"Vzz_1e21_V_per_m2": -2.83, "asymmetry": 0.14, "Vzz_axis": "along c (towards a neighbouring Sn)", "isotope": "67Zn", "quadrupole_coupling_size_MHz": 8.35, "highest_NQR_line_MHz": 2.49}, "Zn2": {"Vzz_1e21_V_per_m2": -2.09, "asymmetry": 0.07, "Vzz_axis": "at 53° to its shortest bond (to Sn)", "isotope": "67Zn", "quadrupole_coupling_size_MHz": 6.17, "highest_NQR_line_MHz": 1.85}, "Sn1": {"Vzz_1e21_V_per_m2": -1.48, "asymmetry": 0.33}, "Sn2": {"Vzz_1e21_V_per_m2": -17.9, "asymmetry": 0.1}}}, "structure": {"cell": {"a": 4.684, "b": 4.595, "c": 11.296, "beta": 90.91}, "sites": [["Sr", "2e", 0.2346, 0.25, 0.2456], ["Zn", "2e", 0.2487, 0.25, 0.6377], ["Zn", "2e", 0.7874, 0.25, 0.9987], ["Sn", "2e", 0.2872, 0.25, 0.8698], ["Sn", "2e", 0.7458, 0.25, 0.5016]], "relaxed_in": "r²SCAN", "starting_structure": "a calculated one from the Materials Project"}, "ground_state": {"method": "r²SCAN", "program": "dft", "energy_above_hull_meV_per_atom": 0, "magnetic_order": "none"}, "notes_on_the_results": {"notes": ["At Sr, Sn1 and Sn2, a coarser mesh of k-points may change the gradient by up to a quarter, or by 0.04 × 10²¹ V/m² where it is small."]}, "run_times": {"this_property": ["r²SCAN single point with electric field gradients, 2 runs (10 atoms): 17 s (756 k-points) and 28 s (1,620 k-points) on 16 vCPUs (AMD EPYC)."]}}